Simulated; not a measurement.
{"formula": "HfZr2TaN", "space_group": "P4/mmm", "property": "plasma frequency and Fermi velocity", "method": {"name": "r²SCAN", "program": "The DFT code and BoltzTraP2 26.3.1", "known_error": "In our tests on 28 metals, its plasma frequencies missed the measured ones by 13% in the median and were mostly too high, most of all in the magnets Fe and FeSn, at 1.7 and 2.6 times the measured."}, "notes": ["BoltzTraP2 interpolated the bands from 224 irreducible k-points. The sums over the Fermi surface are at 300 K, without spin–orbit coupling. The plasma frequency is Drude's, unscreened. All electrons are taken to have one mean free path λ, which isn't calculated. Correlations that make electrons heavier are left out."], "values": {"plasma_frequency_eV": 4.59, "rms_fermi_velocity_1e5_m_per_s": 5.09, "resistivity_times_mean_free_path_1e-16_ohm_m2": 12.0, "lowest_plasma_frequency_eV": 4.57, "highest_plasma_frequency_eV": 4.62, "resistivity_times_mean_free_path_along_best_axis_1e-16_ohm_m2": 11.8, "resistivity_times_mean_free_path_along_worst_axis_1e-16_ohm_m2": 12.1}, "structure": {"cell": {"a": 4.517, "c": 4.396}, "sites": [["Hf", "1a", 0, 0, 0], ["Zr", "2e", 0, 0.5, 0.5], ["Ta", "1c", 0.5, 0.5, 0], ["N", "1b", 0, 0, 0.5]], "relaxed_in": "r²SCAN", "starting_structure": "a calculated one from the Alexandria database"}, "ground_state": {"method": "r²SCAN", "program": "dft", "energy_above_hull_meV_per_atom": 96, "magnetic_order": "none"}, "notes_on_the_results": {"notes": ["The plasma frequency is 4.57 eV in the ab plane and 4.62 along c, with a root mean square of 4.59. On their own k-mesh, these sums have 0.56 states per eV and atom at the Fermi level.", "The resistivity times λ is 12.1 × 10⁻¹⁶ Ω m² in the ab plane and 11.8 along c, with a harmonic mean of 12.0."]}, "run_times": {"this_property": ["r²SCAN single point with band energies, 3 runs (5 atoms, 490 k-points): from 12 s (bands at 96 k-points) to 24 s (bands at 320 k-points) on 4 vCPUs (Intel Xeon), summing to 51 s.", "BoltzTraP2, band interpolation and Boltzmann transport, 2 runs (5 atoms, 4 bands): 5 s (96 irreducible k-points) and 5 s (224 irreducible k-points) on 4 vCPUs (AMD EPYC).", "Together these used 4.1 vCPU-minutes."]}}